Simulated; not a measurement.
{"formula": "TiTa5Nb2", "space_group": "I4/mmm", "property": "Bader charges", "method": {"name": "r²SCAN, with Bader's analysis of the density", "program": "our DFT code", "known_error": "In our tests on over 100 crystals, our DFT code's and VASP's mean charges of an element differed by 0.01 e in the median, and by about 0.3 e at most, in perchlorates, where our DFT code's match a calculation with all the electrons."}, "notes": ["A Bader charge is not an oxidation state: in a salt it's usually smaller, and in an alloy it also counts how the atoms share the space.", "Our own script averages the atoms' charges, and gives any maximum of the density on a bond between two like atoms of a non-metal or metalloid to those atoms.", "Electrons between the atoms, as in an electride, count as an atom's unless the density has a maximum there.", "The values leave out spin–orbit coupling."], "structure": {"cell": {"a": 6.595, "c": 6.584}, "sites": [["Ti", "2a", 0, 0, 0], ["Ta", "2b", 0, 0, 0.5], ["Ta", "8f", 0.25, 0.25, 0.25], ["Nb", "4c", 0, 0.5, 0]], "relaxed_in": "r²SCAN", "starting_structure": "a calculated one from the Alexandria database"}, "values": {"mean_charges_e": {"Ti": 1.02, "Ta": -0.23, "Nb": 0.05}, "mean_basin_volumes_Å3": {"Ti": 11.4, "Ta": 19.4, "Nb": 17.3}}, "ground_state": {"method": "r²SCAN", "program": "our DFT code", "energy_above_hull_meV_per_atom": 31, "magnetic_order": "none"}, "run_times": {"this_property": ["Our DFT code, r²SCAN single point with Bader charges (8 atoms, 768 k-points): 37 s on 4 vCPUs (AMD EPYC)."]}}